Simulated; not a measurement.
{"formula": "NiPS", "space_group": "P2_13", "property": "electron–phonon coupling and superconductivity", "method": {"name": "An attempt at harmonic phonons and their coupling to the electrons by linear response in r²SCAN, without spin–orbit coupling, and then at the isotropic Eliashberg equations, with an assumed μ* of 0.13, the conventional value (arXiv:cond-mat/9604124), which we take at the phonons' root mean square energy", "program": "dft", "known_error": "In our tests on 39 superconductors it gave 0.3 to 5.5 times the measured transition temperature, and typically 1.3 times, on 20 its λ was typically 1.5 times the value inferred from experiment, and a few metals that hardly superconduct, or don't, got transitions of up to 12 K."}, "notes": ["Spin fluctuations are left out, and if they are strong here they would lower the transition, or remove it.", "In our test, V and two compounds of Ni got three to five times their measured transitions, and other crystals that are rich in V, Cr or Ni may too.", "The remaining notes are on the crystal's structure and ground state.", "A real form can lie above another if it is made at high pressure or temperature. DFT can also misrank two forms, as r²SCAN puts rutile above anatase, and hcp Co above bcc."], "caution": "Some of these results are doubtful; see the notes after them.", "values": {"electron_phonon_coupling_lambda": null, "superconducting_temperature_K": null}, "structure": {"cell": {"a": 5.54}, "sites": [["Ni", "4a", 0.0056, 0.0056, 0.0056], ["P", "4a", 0.611, 0.611, 0.611], ["S", "4a", 0.3887, 0.3887, 0.3887]], "relaxed_in": "r²SCAN", "starting_structure": "a measured one from the Crystallography Open Database"}, "ground_state": {"method": "r²SCAN", "program": "dft", "energy_above_hull_meV_per_atom": 32, "magnetic_order": "ferromagnetic", "kind_of_order_is_decided_in_this_method": false}, "notes_on_the_results": {"notes": ["No value is given. The ground state has moments, which a run in PBEsol didn't keep, and this calculation is of the crystal without them.", "The run's numbers follow all the same. They may be far off.", "The DFT code relaxed the crystal again in r²SCAN, where its volume is 0.5% smaller. Linear response gave its harmonic phonons and their coupling to the electrons, on a mesh that stands for a supercell 11 Å wide. The electrons' smearing of 0.4 eV, with which the phonons were calculated, can hide a weak charge-density wave. For the sums over the Fermi surface, the phonons and their coupling were interpolated onto a much denser mesh.", "Coupling: λ = 0.35, with 0.67 states per eV per atom at r²SCAN's Fermi level. The density of states is averaged over much less than 0.1 eV, and a mean over that range differs from it. The phonons that couple have a logarithmic mean of 28.9 meV and a root mean square of 34.0 meV, so λ⟨ω²⟩ = 404 meV². That product goes inversely as the mass of the atoms that move, so it weighs light atoms most, and compares the strength of scattering only between crystals of like masses. The highest phonon is 54.6 meV.", "Phonons under 30.5 meV give half of λ. By wavevector, the 47% of the zone that couples most strongly gives half. The three lowest of the 36 branches give 14%. By the atoms that move, Ni gives 0.12, P gives 0.10 and S gives 0.13.", "Transition: the isotropic Eliashberg equations give 0.15 K with an assumed repulsion of μ* = 0.13 at the phonons' root mean square energy, 0.52 K with 0.10 and none down to 0.1 K with 0.16. McMillan's formula gives 0.18 K, and Allen and Dynes's 0.18 K.", "The anisotropic equations, which let the gap vary over the Fermi surface as it can in a clean crystal, and follow the density of states away from the Fermi level, give 0.22 K. At a quarter of that temperature, the middle 90% of the states at the Fermi level have gaps of 0.021 to 0.038 meV, a spread of 53% of their mean. With a transition under 1 K, that spread is unsure, and isn't among the values.", "The coupling makes the electrons 1 + λ = 1.35 times as heavy, and with that their heat capacity over the temperature is γ = 6.38 mJ/(mol K²) per formula unit. The bands alone give a plasma energy of E = 2.9 eV and a Fermi speed of v = 0.26 × 10⁶ m/s, in the mean over directions. Without defects, the London penetration depth is then ħc√(1 + λ)/E = 79 nm. Mitrović's fit gives a superconducting gap of Δ = 0.0235 meV for the isotropic transition, and so a coherence length of ħv/(πΔ(1 + λ)) = 1730 nm.", "With an eighth of the points on the mesh for the Fermi surface, λ comes out within 1%, and the transition within 0.1 K. The density of states on the mesh for the Fermi surface is 4% below the converged one, so λ is probably about as much too low. The figure that is given for the states at the Fermi level is the converged one, and not the mesh's. The phonons' own mesh wasn't refined.", "The remaining notes are on the crystal's structure and ground state.", "The crystal lies 32 meV per atom above another structure of this formula, one built by analogy with a form of PdPS, in space group Pbcn.", "The magnetic order is undecided, since the lowest states are too close to rank with confidence. DFT often gives a metal weak moments that the real one lacks, so this one's may not be real."]}, "run_times": {"this_property": ["r²SCAN single point, 2 runs (12 atoms): 6 s (54 k-points) and 13 s (9×9×9 k-mesh) on 4 vCPUs (AMD EPYC).", "r²SCAN relaxation (12 atoms, 250 k-points, 5 steps): 8 s on 16 vCPUs (AMD EPYC).", "r²SCAN DFPT electron–phonon coupling with its ground state, Boltzmann resistivity and Eliashberg equations (12 atoms, 6×6×6 k-mesh, 2×2×2 q-mesh, 16×16×16 fine k- and q-mesh): 9.9 min on 60 vCPUs (Intel Xeon).", "Together these used 10 vCPU-hours."]}}